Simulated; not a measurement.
{"step": "MoBr* + H* → Mo* + HBr*", "face": "Mo₃Si(110)", "about": "Part of a network of reactions for the thermal atomic layer deposition of Mo3Si on itself. The slab was cut from the crystal at rev-vdW-DF2's lattice (a = 4.891 Å), and is 6.7 Å thick, with its lowest 44% of atoms held and Si outermost. In rev-vdW-DF2 it had the lowest surface energy of 15 endings of 5 low-index faces that aren't polar, each in its smallest cell, at chemical potentials midway between those of the film's equilibria with its two neighbouring solids. In rev-vdW-DF2's tests of this slab with Cl, CO and an adatom, a finer k-mesh than the energies' moved an energy of adsorption by up to 0.008 eV (0.5%), a wider cell (where the site was the same) by 0.005 eV (0.3%), and more held layers by 0.05 eV (3.1%), where the percentages are of those energies' mean size.", "method": "Plane-wave PAW DFT in our DFT code. rev-vdW-DF2 made the structures and vibrations, from starts that learned potentials proposed, and r²SCAN+rVV10, optB88-vdW and RPBE are single points on those structures. optB88-vdW is close kin to rev-vdW-DF2, so their agreement shows little, and RPBE has no dispersion, so it binds large fragments too weakly. A star marks what is adsorbed. Each fragment is alone in its cell on a clean face, where a film that grows is crowded and rough. Energies are electronic, with no zero-point energy unless they say so. The slab is Mo48Si24, with its lowest 32 atoms held, in a cell of 1.35 nm² by 22.5 Å, with a dipole correction. Its k-mesh is 2×2 shifted for structures and 3×3 shifted for energies, which are extrapolated from a Gaussian smearing of 0.2 eV. Each energy had a search for lower electronic states. rev-vdW-DF2's also tested for a magnet, and the other methods have spin only where it found one. Wavenumbers are with the slab held still, so by the reduced mass the stretch of a bond to one of its atoms is too low, by up to about half where that atom is much the lighter. Reactants and products are each at their lowest found, and apart, from runs that aren't among those timed here. Atoms count as bonded within 1.22 times the sum of their covalent radii plus 0.1 Å, and hollows of different stacking aren't told apart.", "search": "The learned potential PET-MAD began 36 scans and 80 guesses with the bonds half made, and refined the lowest, which it also tried at 24 other places. Another learned potential climbed from 32 copies of the lowest tops. DFT tried 2 of the lowest paths, and a lower one may exist. Moves between sites and conformers are taken to be faster than the step. One calculator jumped between all these structures, which is the likely cause of any warning on its trajectory's energy.", "known_errors": ["Against 15 barriers of small molecules on Ru, Rh, Ir and NiAl, derived from measurements (three are those of functionals that match molecular beams, one of them RPBE), the mean absolute error was 0.41 eV (46% of the mean size) in rev-vdW-DF2, 0.50 (55%) in r²SCAN+rVV10, 0.35 (39%) in optB88-vdW and 0.16 (18%) in RPBE. On average rev-vdW-DF2 put the 7 from the gas 0.56 eV (77%) too low, the 5 splittings on the surface 0.29 eV (31%) too low and the 3 recombinations 0.28 eV (22%) too high. In rev-vdW-DF2, 29 differences between them of over 0.2 eV (0.87 on average) were 58% off, and 86% had the right sign. So rev-vdW-DF2 missed our pass mark (0.2 eV and 25%, with differences under 50% off and 85% right in sign). RPBE met it. Trends between faces are barely tested. No measured case had a halogen, a precursor or a large ligand, or was on Mo or a silicide.", "In all 26 whole reactions that were checked against tabulated enthalpies (of metal halides, carbonyls and RuO₄), all four methods put the way from the gaseous precursor to the film too far uphill, by a mean 1.6 to 1.9 eV a molecule (47% to 57% of the mean size). Their spread doesn't show this error, and how it's shared among the steps is unknown.", "A random 162 steps were searched again on PET-MAD alone, about three times as hard and from another seed. In rev-vdW-DF2 its top was over 0.1 eV lower (about 14% of a typical barrier) in 24, and that much higher in 11. Only 10 of the lower ones were converged saddles that lead to the products, and those were at most 0.5 eV lower.", "As a test of the program alone, VASP made r²SCAN+rVV10 single points on the same structures for 1099 steps of smaller fragments without spin. Its barriers differed from our DFT code's by a mean 0.004 eV (0.6% of their mean size), and by at most 0.03."], "outcome": "On the lowest proposed path DFT couldn't converge this step's saddle, so the barrier is only an estimate, which may be too high or too low. The top is no stationary point: DFT relaxed it with its reacting coordinates held where PET-MAD's path was highest, and with springs on any other bond within the adsorbate that was about to part. ", "reaction_energy_eV": {"rev-vdW-DF2": 1.83, "r²SCAN+rVV10": 1.97, "optB88-vdW": 1.82, "RPBE": 1.87, "range": "0.15 eV, 8% of their mean size (0.15 eV without RPBE)", "signs": "agree"}, "in_rev-vdW-DF2": {"apart": {"MoBr*": "Mo to 3 Mo and 3 Si", "H*": "H to 3 Mo", "Mo*": "Mo to 3 Mo and 3 Si", "HBr*": "Br to 1 Mo"}, "at_the_top": {"bonds_to_the_slab_Å": {"Mo1–Mo(s)": [2.37, 2.75, 2.76], "Mo1–Si(s)": [2.54, 2.71, 2.73]}, "own_bonds_Å": {"Br2–H3": 1.45}, "bader_charge_e": 0.1, "bader_charges_e": {"Mo1": 0.19, "Br2": -0.2, "H3": 0.11}, "work_function_eV": {"clean": 4.7, "with_it": 4.7}, "d_band_centre_of_the_bonded_atoms_when_clean_eV": -0.36, "largest_move_of_a_slab_atom_Å": 0.16, "structure_Å": "Mo1 0.00 0.00 0.80; Br2 3.59 -1.81 3.08; H3 2.94 -2.25 1.86; Mo(s) -0.64 1.26 -1.57; Mo(s) 1.38 -0.17 -1.57; Mo(s) -1.10 -1.52 -0.65; Si(s) 1.39 2.00 0.07; Si(s) -2.60 0.48 0.13; Si(s) 1.29 -2.29 0.11"}}, "notes": ["In RPBE the top lies below the reactants or the products, so the barrier is only the rise to the higher of those."], "run_times": ["a search for a fragment's poses with the learned potential PET-MAD (74 atoms): 146 s on 16 vCPUs (AMD EPYC).", "a search for a step's saddles with the learned potential PET-MAD (75 atoms): 3,265 s on 16 vCPUs (AMD EPYC).", "rev-vdW-DF2 search for a saddle and its ends in our DFT code, with the learned potential PET-MAD choosing the steps, 2 runs (75 atoms): 456 to 3,848 s each on 16 vCPUs (AMD EPYC).", "rev-vdW-DF2 relaxation of a slab in our DFT code (72 atoms): 31 s on 16 vCPUs (AMD EPYC).", "rev-vdW-DF2 single point on a slab in our DFT code, with a search for lower electronic states, 3 runs (72 to 75 atoms): 19 to 351 s each on 16 vCPUs (AMD EPYC).", "r²SCAN+rVV10 single point on a slab in our DFT code, with a search for lower electronic states, 2 runs (72 to 75 atoms): 95 to 183 s each on 16 vCPUs (AMD EPYC).", "optB88-vdW single point on a slab in our DFT code, with a search for lower electronic states, 2 runs (72 to 75 atoms): 30 to 87 s each on 16 vCPUs (AMD EPYC).", "RPBE single point on a slab in our DFT code, with a search for lower electronic states, 2 runs (72 to 75 atoms): 39 to 49 s each on 16 vCPUs (AMD EPYC).", "searches for saddles and their ends with a learned potential, and not DFT (75 atoms): 27 s on one shared H100.", "rev-vdW-DF2 force constants of an adsorbate by finite differences in our DFT code (75 atoms): 487 s on 16 vCPUs (AMD EPYC)."]}